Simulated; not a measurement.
{"material": "amorphous Hf₅₆La₃₇Si₇ oxide", "nominal_atomic_percent": {"Hf": 19.89, "La": 13.14, "O": 64.48, "Si": 2.49}, "how_its_cells_were_made": "The learned potential PET-MAD-S 1.6 cooled 6 melts of about 100 atoms (starting temperature 4300 to 4500 K) at 95 to 99 K/ps, with its pressure corrected to DFT's, to 45% of their starting temperature, and then to 300 K in a few ps. VASP, in r²SCAN+rVV10 without spin, then relaxed each glass's atoms and volume at 0 K. Springs kept the hot anions from pairing. So fast a quench leaves more disorder than a real glass has, and the composition may really crystallise or unmix.", "cells": 6, "density": {"method": "The volume that VASP's r²SCAN+rVV10 gave after the learned potential's quench.", "known_error": "It was 4% from the measured density (root mean square) in 45 oxide glasses and dense films.", "g_per_cm3": 7.66}, "thermal_conductivity": {"method": "Calculated by the harmonic theory of Allen and Feldman, in r²SCAN+rVV10 without spin, by our plane-wave PAW DFT code. That relaxed each cell's atoms again at its volume, to 0.003 eV/Å, and found its force constants by perturbation theory, at 500 eV and Γ. They were interpolated to 4×4×4 wavevectors, with the long-ranged forces of the Born charges. A mode's diffusivity sums its couplings to the others by the heat flux, and we gave that sum's delta function a Gaussian's standard deviation of 0.94 to 1 meV, which is four spacings of the lower half of the modes. The modes have Bose–Einstein statistics, and the structure is frozen at every temperature. Anharmonicity, the long free paths of sound waves, any electrons' heat and a film's interfaces are left out.", "known_error": "It usually reads low, and it failed its check on films. For about 55 bulk oxide glasses at room temperature, it gave a median 0.8 of the measured value, and 0.65 to 1.1 for eight in ten. About a quarter of those were measured as diffusivities, which we multiplied by our own heat capacities. For 19 oxide and nitride films the median was 0.8 too, but that range was 0.5 to 1.6, and it predicted the changes between one laboratory's films no better than assuming none. In–Zn and In–Ga–Zn oxides read 0.45 to 0.75, and no oxide of Hf or Zr could be checked. Other temperatures are nearly unchecked, and the cold values can be much lower still, as Si₃N₄'s was at 100 K.", "numerical_tests": "In tests on three to fourteen oxide cells each, other k-points, a higher cutoff or HSE06 moved the value at 300 K by under 2%. Twice the atoms moved Al₂O₃'s by 2%, and SiO₂'s by −1 ± 8%. VASP's force constants, with our own sum, agreed within 3% in two cells.", "cautions": ["Some of these results are doubtful; see the notes after them."], "at_300_k_w_per_m_k": 0.732, "its_standard_error_over_the_cells": 0.01, "by_cell_at_300_k_w_per_m_k": {"1": 0.723, "2": 0.718, "3": 0.771, "4": 0.754, "5": 0.685, "6": 0.738}, "thermal_diffusivity_at_300_k_mm2_per_s": 0.319, "by_temperature_w_per_m_k": {"100 K": 0.393, "150 K": 0.525, "200 K": 0.62, "250 K": 0.686, "300 K": 0.732, "400 K": 0.787, "500 K": 0.817, "600 K": 0.835}, "notes_on_the_results": {"cautions": ["In cells 4 and 6, some interpolated modes away from Γ are imaginary, and are left out."]}}, "minimum_thermal_conductivity": {"method": "Cahill and Pohl's formula, for comparison, with the speeds of sound from Voigt's averages of VASP's r²SCAN+rVV10 elastic constants. For those a learned potential proposed how the ions follow a strain.", "known_error": "For about 75 oxides and nitrides, the value at 300 K was a median 1.0 times the measured one, and 0.7 to 1.6 for eight in ten. Such cells' Young's moduli average about a fifth under the measured ones, so the speeds are probably a tenth low.", "longitudinal_and_transverse_speeds_km_per_s": [4.47, 2.29], "at_300_k_w_per_m_k": 0.8, "at_high_temperature_w_per_m_k": 0.87}, "thermodynamics": {"method": "Our harmonic sums over the same r²SCAN+rVV10 modes of our DFT code, at constant volume.", "known_error": "They weren't checked against measurements. They leave out anharmonicity, expansion, the glass transition and the configurational entropy.", "heat_capacity_j_per_g_k": {"100 K": 0.138, "150 K": 0.198, "200 K": 0.243, "250 K": 0.276, "300 K": 0.3, "400 K": 0.33, "500 K": 0.347, "600 K": 0.358}, "vibrational_entropy_at_300_k_j_per_k_and_mole_of_atoms": 22.3, "zero_point_energy_mev_per_atom": 63.6}, "vibrations": {"method": "Our sums over the same harmonic r²SCAN+rVV10 modes and Allen–Feldman diffusivities of our DFT code, with the cells pooled. A participation ratio is 1 where all atoms share a mode's energy equally.", "known_error": "They weren't checked against measurements. In four cells of various glasses, VASP's wavenumbers agreed within about 5 cm⁻¹ (root mean square). So small a cell describes the lowest band poorly, and overstates a localised mode's participation ratio.", "columns": ["per cent of the modes", "their mean diffusivity in mm²/s", "per cent of the conductivity at 300 K", "their mean participation ratio at Γ", "per cent of the infrared intensity at Γ, by the Born charges of every cell"], "by_wavenumber_per_cm": {"0 to 100": [12.7, 0.501, 25.4, 0.24, 1.6], "100 to 200": [20.9, 0.332, 26.9, 0.31, 7.6], "200 to 300": [16.0, 0.244, 13.9, 0.35, 22.0], "300 to 400": [13.7, 0.305, 13.4, 0.32, 28.1], "400 to 500": [12.5, 0.29, 10.1, 0.29, 15.4], "500 to 600": [11.2, 0.263, 7.0, 0.27, 12.4], "600 to 700": [5.9, 0.235, 2.7, 0.2, 4.0], "700 to 800": [3.6, 0.101, 0.6, 0.11, 2.4], "800 to 900": [1.5, 0.027, 0.0, 0.04, 1.7], "900 to 1000": [1.6, 0.044, 0.1, 0.04, 3.5], "1000 to 1100": [0.5, 0.035, 0.0, 0.03, 1.5]}}, "dielectric_response": {"method": "Perturbation theory in r²SCAN+rVV10 by our DFT code, on a shifted 2×2×2 mesh, with the ions' part from the harmonic modes at Γ. One soft mode can dominate that part in a cell, so these are medians over every cell.", "known_error": "These weren't themselves checked against measurements. In 356 oxide cells both constants were a median 2% above those of a method in VASP, whose static constant erred by about 25% against measured oxides. That one was 1.6 to 1.8 times too high for five of nine films with much La or Zr, and only 0.4 to 0.6 of the four highest measured constants, those of Nb₂O₅, SrTa₂O₆, LaLuO₃ and a bismuth borate.", "electronic_dielectric_constant": 4.11, "static_dielectric_constant": 21.7, "mean_born_charges_e": {"Hf": 4.79, "La": 4.2, "O": -2.45, "Si": 3.3}}, "run_times": ["r²SCAN+rVV10 relaxation, perturbation theory with a field and Allen–Feldman sums in our DFT code, 6 runs (96 to 101 atoms): 703 to 939 s each on 16 vCPUs (AMD EPYC)."]}